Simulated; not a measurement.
{"formula": "Cr2S3", "space_group": "R-3c", "property": "band gap and magnetic moments under pressure", "method": {"name": "r²SCAN, from cells of slightly less and more volume with the shape and atoms relaxed, at 0 K", "program": "dft", "known_error": "In our tests of r²SCAN on nine mostly stiff crystals without moments, the gap's dE/d ln V was on average 1.0 eV from the measured one and its dE/dP 7 meV per GPa, though a soft crystal's error per GPa can be many times that, and those tests say nothing of a magnet's slopes."}, "notes": ["The remaining notes are on the crystal's structure and ground state.", "r²SCAN can choose the wrong magnetic order, or give one to a crystal that really has none."], "caution": "Some of these results are doubtful; see the notes after them.", "values": {"gap_slope_with_pressure_meV_per_GPa": 9.4, "gap_slope_with_log_volume_eV": -1.0, "least_direct_gap_slope_with_log_volume_eV": -0.89, "log_moment_slope_with_log_volume": 0.44, "hydrostatic_bulk_modulus_GPa": 106}, "structure": {"cell": {"a": 6.036, "c": 16.265}, "sites": [["Cr", "12c", 0, 0, 0.1536], ["S", "18e", 0.3065, 0, 0.25]], "relaxed_in": "r²SCAN", "starting_structure": "a guess, made by putting other elements into a known structure and scaling its cell"}, "ground_state": {"method": "r²SCAN", "program": "dft", "energy_above_hull_meV_per_atom": 7, "band_gap_eV": 0.92, "magnetic_order": "ferromagnetic"}, "notes_on_the_results": {"notes": ["With 2% less and more volume (steps of 0.02 in ln V), and the shape and atoms relaxed, in the same magnetic order, the pressure changes by +2.22 and −2.03 GPa, which is a bulk modulus of 106 GPa. Each 1% of volume changes a by 0.32% and c by 0.36%.", "The r²SCAN gap changes by +19 meV when squeezed and by −21 meV when stretched, so dE/d ln V is −1.00 eV and dE/dP is 9.4 meV per GPa.", "The least direct gap changes by +17 meV when squeezed and by −19 meV when stretched, so its dE/d ln V is −0.89 eV and its dE/dP is 8.4 meV per GPa.", "The integral of the spin density's size, which is 1.36 μB per atom, changes by −0.86% when squeezed and by +0.89% when stretched, so d ln m/d ln V is 0.44. The net moment doesn't change.", "A slope of under 1 eV in the volume is within the method's error, so even its sign is unsure.", "The remaining notes are on the crystal's structure and ground state.", "The crystal lies 7 meV per atom above another structure of this formula, a measured one (COD 9007441) in space group R-3.", "Without a U, the gap in r²SCAN of a compound with moments on an open d shell can be several times too narrow."]}, "run_times": {"this_property": ["r²SCAN relaxation in a fixed cell, 5 runs (10 atoms, 6×6×6 k-mesh, spin-polarised): from 6 s (3 steps) to 17 s (4 steps) on 16 vCPUs, summing to 63 s.", "r²SCAN single point with band energies, 2 runs (10 atoms, 6×6×6 k-mesh, bands at 36 k-points, spin-polarised): 5 to 9 s each on 16 vCPUs.", "r²SCAN single point with band energies (10 atoms, 6×6×6 k-mesh, bands at 29 k-points, spin-polarised): 35 s on 4 vCPUs (Intel Xeon).", "Together these used 23 vCPU-minutes."]}}